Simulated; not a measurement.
{"formula": "Y2ScSi2", "space_group": "Immm", "property": "orbital make-up of the electronic states", "method": {"name": "r²SCAN, with Löwdin's projections of the states", "program": "our DFT code", "known_error": "In our tests on 61 crystals, our DFT code and VASP agreed within 0.05 eV on a centre and 1 point on a share nine times in ten, but another choice of orbitals often changes a share by 10 to 60% of itself, and typically moves a centre by 0.1 eV, or by 0.3 for an early metal's d and 0.7 for a metal's p."}, "notes": ["Our DFT code projects the states on free atoms' orbitals, made orthogonal by Löwdin's method, and our own script averages over energy, so counts and shares are approximate.", "A shell's centre is the mean energy of the middle 80% of its filled states, over all its element's atoms, and its marks are the means around their 10% and 90% points. Its count includes its share of the bonds, so a formally empty shell has one too.", "Energies are from the Fermi level, and states are counted down to −17 eV. A shell may have gaps between its marks, so its centre is a mean and needn't be a level. Weight in a distant band can pull a mark far out, and the centre too.", "Densities of states are of both spins, and are converged to about 5%, except beside narrow peaks and in dips. Those at the Fermi level are averaged over about 0.1 eV, so beside a steep edge they take in its tail.", "The rest of the states lies in shells that aren't named, such as most elements' outer s, or in no orbital, as between the atoms. Most metals' empty p shells aren't projected on, so their neighbours' counts and shares take in part of that weight.", "The d shells of Y and Sc are wide enough to take in part of the neighbours' states, so their weight in the filled states and at the Fermi level can be too high.", "The remaining notes are on the crystal's structure and ground state.", "r²SCAN can give a metal moments that are too large, or that the real one lacks, and can choose the wrong order."], "caution": "The crystal's structure or ground state is in some doubt; see the notes after the results.", "values": {"filled_shells": {"Y 4d": {"electrons_per_atom": 2.1, "centre_eV": -1.95, "lower_mark_eV": -6.1, "upper_mark_eV": -0.4}, "Sc 3d": {"electrons_per_atom": 1.8, "centre_eV": -1.77, "lower_mark_eV": -4.9, "upper_mark_eV": -0.4}, "Si 3p": {"electrons_per_atom": 3.2, "centre_eV": -2.68, "lower_mark_eV": -5.1, "upper_mark_eV": -1.3}}, "states_at_the_fermi_level_per_eV_per_atom": 0.44, "mean_states_per_eV_per_atom_in_ranges_from_the_fermi_level": {"−1.5 to 0 eV": 0.5, "−0.3 to 0 eV": 0.35, "0 to 0.3 eV": 0.7, "0 to 1.5 eV": 0.76}, "shares_at_the_fermi_level_percent": {"Y 4d": 53, "Sc 3d": 30, "Si 3p": 8, "the rest": 9}, "states_at_the_fermi_level_per_eV_per_atom_of_its_element": {"Y 4d": 0.58, "Sc 3d": 0.67, "Si 3p": 0.092}}, "structure": {"cell": {"a": 4.19, "b": 6.004, "c": 8.935}, "sites": [["Y", "4i", 0, 0, 0.2967], ["Sc", "2b", 0, 0.5, 0.5], ["Si", "4g", 0, 0.2932, 0]], "relaxed_in": "r²SCAN", "starting_structure": "a calculated one from the Alexandria database"}, "ground_state": {"method": "r²SCAN", "program": "our DFT code", "energy_above_hull_meV_per_atom": 47, "magnetic_order": "antiferromagnetic"}, "notes_on_the_results": {"notes": ["Within 1.5 eV of the Fermi level the density of states, per eV and atom and averaged over about 0.1 eV, is highest (0.98) at +0.40 eV. Within 1.5 eV of the Fermi level it is lowest (0.23) at −1.20 eV.", "The remaining notes are on the crystal's structure and ground state.", "The crystal lies 47 meV per atom above another structure of this formula, one built by analogy with a form of Sm₂ScSi₂, in space group P4/mbm."]}, "run_times": {"this_property": ["Our DFT code, r²SCAN single point with density of states (10 atoms, 9×9×9 k-mesh, 17×17×17 k-mesh for the density of states, spin-polarised): 21 min on 16 vCPUs (Intel Xeon)."]}}